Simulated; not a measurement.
{"formula": "Ta4MoIr5", "space_group": "P4/mmm", "property": "plasma frequency and Fermi velocity", "method": {"name": "r²SCAN", "program": "The DFT code and BoltzTraP2 26.3.1", "known_error": "In our tests on 28 metals, its plasma frequencies missed the measured ones by 13% in the median and were mostly too high, most of all in the magnets Fe and FeSn, at 1.7 and 2.6 times the measured."}, "notes": ["BoltzTraP2 interpolated the bands from 867 irreducible k-points. The sums over the Fermi surface are at 300 K, without spin–orbit coupling. The plasma frequency is Drude's, unscreened. All electrons are taken to have one mean free path λ, which isn't calculated. Correlations that make electrons heavier are left out."], "values": {"plasma_frequency_eV": 7.13, "rms_fermi_velocity_1e5_m_per_s": 6.63, "resistivity_times_mean_free_path_1e-16_ohm_m2": 6.88, "lowest_plasma_frequency_eV": 6.18, "highest_plasma_frequency_eV": 7.56, "resistivity_times_mean_free_path_along_best_axis_1e-16_ohm_m2": 5.93, "resistivity_times_mean_free_path_along_worst_axis_1e-16_ohm_m2": 10.1}, "structure": {"cell": {"a": 2.842, "c": 19.322}, "sites": [["Ta", "2g", 0, 0, 0.1992], ["Ta", "2g", 0, 0, 0.3996], ["Mo", "1a", 0, 0, 0], ["Ir", "1d", 0.5, 0.5, 0.5], ["Ir", "2h", 0.5, 0.5, 0.0969], ["Ir", "2h", 0.5, 0.5, 0.2996]], "relaxed_in": "r²SCAN", "starting_structure": "a calculated one from the Alexandria database"}, "ground_state": {"method": "r²SCAN", "program": "dft", "energy_above_hull_meV_per_atom": 52, "magnetic_order": "none"}, "notes_on_the_results": {"notes": ["The plasma frequency is 7.56 eV in the ab plane and 6.18 along c, with a root mean square of 7.13. On their own k-mesh, these sums have 0.69 states per eV and atom at the Fermi level.", "The resistivity times λ is 5.93 × 10⁻¹⁶ Ω m² in the ab plane and 10.1 along c, with a harmonic mean of 6.88."]}, "run_times": {"this_property": ["r²SCAN single point with band energies (10 atoms, 288 k-points, bands at 70 k-points): 17 s on 4 vCPUs (AMD EPYC).", "r²SCAN single point with band energies, 6 runs (10 atoms, 288 k-points): from 9 s (bands at 155 k-points) to 19 s (bands at 867 k-points) on 16 vCPUs (AMD EPYC), summing to 88 s.", "BoltzTraP2, band interpolation and Boltzmann transport, 4 runs (10 atoms): from 11 s (14 bands, 70 irreducible k-points) to 30 s (15 bands, 867 irreducible k-points) on 4 vCPUs (AMD EPYC), summing to 73 s.", "Together these used 29 vCPU-minutes."]}}